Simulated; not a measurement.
{"formula": "MgCu2Zn6", "space_group": "Immm", "property": "orbital make-up of the electronic states", "method": {"name": "r²SCAN, with Löwdin's projections of the states", "program": "our DFT code", "known_error": "In our tests on 61 crystals, our DFT code and VASP agreed within 0.05 eV on a centre and 1 point on a share nine times in ten, but another choice of orbitals often changes a share by 10 to 60% of itself, and typically moves a centre by 0.1 eV, or by 0.3 for an early metal's d and 0.7 for a metal's p."}, "notes": ["Our DFT code projects the states on free atoms' orbitals, made orthogonal by Löwdin's method, and our own script averages over energy, so counts and shares are approximate.", "A shell's centre is the mean energy of the middle 80% of its filled states, over all its element's atoms, and its marks are the means around their 10% and 90% points. Its count includes its share of the bonds, so a formally empty shell has one too.", "In our tests against measurement (in arXiv:1505.05245 and arXiv:2007.11150), r²SCAN put the d states of Zn and Cd 1.6 to 3.2 eV too high.", "Energies are from the Fermi level, and states are counted down to −12 eV, or −17 for Zn 3d. A shell may have gaps between its marks, so its centre is a mean and needn't be a level. Weight in a distant band can pull a mark far out, and the centre too.", "Densities of states are of both spins, and are converged to about 5%, except beside narrow peaks and in dips. Those at the Fermi level are averaged over about 0.1 eV, so beside a steep edge they take in its tail."], "caution": "Some of these results are doubtful; see the notes after them.", "values": {"filled_shells": {"Cu 3d": {"electrons_per_atom": 9.8, "centre_eV": -3.15, "lower_mark_eV": -4.1, "upper_mark_eV": -2.4}, "Zn 3d": {"electrons_per_atom": 10.0, "centre_eV": -7.74, "lower_mark_eV": -8.3, "upper_mark_eV": -7.2}}, "states_at_the_fermi_level_per_eV_per_atom": 0.25, "mean_states_per_eV_per_atom_in_ranges_from_the_fermi_level": {"−1.5 to 0 eV": 0.31, "−0.3 to 0 eV": 0.28, "0 to 0.3 eV": 0.25, "0 to 1.5 eV": 0.22}, "shares_at_the_fermi_level_percent": {"Cu 3d": 7, "Zn 3d": 1, "the rest": 92}, "states_at_the_fermi_level_per_eV_per_atom_of_its_element": {"Cu 3d": 0.072, "Zn 3d": 0.005}}, "structure": {"cell": {"a": 2.803, "b": 7.171, "c": 12.837}, "sites": [["Mg", "2a", 0, 0, 0], ["Cu", "4j", 0.5, 0, 0.3516], ["Zn", "4h", 0, 0.1669, 0.5], ["Zn", "8l", 0, 0.319, 0.3247]], "relaxed_in": "r²SCAN", "starting_structure": "a calculated one from the Alexandria database"}, "ground_state": {"method": "r²SCAN", "program": "our DFT code", "energy_above_hull_meV_per_atom": 107, "magnetic_order": "none"}, "notes_on_the_results": {"notes": ["Within 1.5 eV of the Fermi level the density of states, per eV and atom and averaged over about 0.1 eV, is highest (0.38) at the lower end of that range. Within 1.5 eV of the Fermi level it is lowest (0.16) at +1.25 eV.", "The rest of the states lies in shells that aren't named, such as most elements' outer s, or in no orbital, as between the atoms. At the Fermi level it is so large that the named shells are a poor description. Most metals' empty p shells aren't projected on, so their neighbours' counts and shares take in part of that weight."]}, "run_times": {"this_property": ["Our DFT code, r²SCAN single point with density of states (9 atoms, 13×13×13 k-mesh, 24×24×24 k-mesh for the density of states): 58 s on 16 vCPUs (AMD EPYC)."]}}